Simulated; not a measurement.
{"formula": "Y6MgSi2S14", "space_group": "P3", "property": "electric field gradients and quadrupole couplings", "method": {"name": "r²SCAN", "program": "dft", "known_error": "In our tests on 74 crystals, 83 quadrupole couplings of various elements lay typically 10% from the measured ones, and within 25% four times in five, though small ones can be far off."}, "notes": ["The gradients are for atoms at rest. Vzz is the tensor's principal value of largest size. A coupling is the size of eQVzz/h, for the isotope's tabulated quadrupole moment Q (Stone, IAEA, INDC(NDS)-0833, 2021). A site's number counts its element's sites in the structure's order.", "The remaining notes are on the crystal's structure and ground state.", "The gap in r²SCAN is typically 20 to 30% too narrow, by our tests."], "caution": "Some of these results are doubtful; see the notes after them.", "structure": {"cell": {"a": 9.882, "c": 5.663}, "sites": [["Y", "3d", 0.1291, 0.3574, 0], ["Y", "3d", 0.3589, 0.2297, 0.5063], ["Mg", "1a", 0, 0, 0.282], ["Si", "1b", "1/3", "2/3", 0.4109], ["Si", "1c", "2/3", "1/3", 0.9195], ["S", "1b", "1/3", "2/3", 0.7812], ["S", "1c", "2/3", "1/3", 0.2891], ["S", "3d", 0.0905, 0.2504, 0.5258], ["S", "3d", 0.107, 0.5846, 0.2632], ["S", "3d", 0.2502, 0.1575, 0.0425], ["S", "3d", 0.5222, 0.1073, 0.77]], "relaxed_in": "r²SCAN", "starting_structure": "a calculated one from the Materials Project"}, "values": {"sites": {"Y1": {"Vzz_1e21_V_per_m2": -5.21, "asymmetry": 0.73}, "Y2": {"Vzz_1e21_V_per_m2": -5.94, "asymmetry": 0.67}, "Mg": {"Vzz_1e21_V_per_m2": 0.138, "asymmetry": 0.0, "Vzz_axis": "along c", "isotope": "25Mg", "quadrupole_coupling_size_MHz": 0.666, "highest_NQR_line_MHz": 0.2}, "Si1": {"Vzz_1e21_V_per_m2": -0.85, "asymmetry": 0.0}, "Si2": {"Vzz_1e21_V_per_m2": -1.11, "asymmetry": 0.0}, "S1": {"Vzz_1e21_V_per_m2": 9.04, "asymmetry": 0.0, "isotope": "33S", "quadrupole_coupling_size_MHz": 15.2, "highest_NQR_line_MHz": 7.59}, "S2": {"Vzz_1e21_V_per_m2": 9.41, "asymmetry": 0.0, "isotope": "33S", "quadrupole_coupling_size_MHz": 15.8, "highest_NQR_line_MHz": 7.89}, "S3": {"Vzz_1e21_V_per_m2": -3.0, "asymmetry": 0.8, "isotope": "33S", "quadrupole_coupling_size_MHz": 5.03, "highest_NQR_line_MHz": 2.77}, "S4": {"Vzz_1e21_V_per_m2": 9.67, "asymmetry": 0.13, "isotope": "33S", "quadrupole_coupling_size_MHz": 16.2, "highest_NQR_line_MHz": 8.13}, "S5": {"Vzz_1e21_V_per_m2": -2.36, "asymmetry": 0.8, "isotope": "33S", "quadrupole_coupling_size_MHz": 3.95, "highest_NQR_line_MHz": 2.18}, "S6": {"Vzz_1e21_V_per_m2": 9.76, "asymmetry": 0.18, "isotope": "33S", "quadrupole_coupling_size_MHz": 16.4, "highest_NQR_line_MHz": 8.23}}}, "ground_state": {"method": "r²SCAN", "program": "dft", "energy_above_hull_meV_per_atom": 0, "magnetic_order": "none"}, "notes_on_the_results": {"notes": ["Where the asymmetry is near 1, Vzz's sign and axis say little."]}, "run_times": {"this_property": ["r²SCAN single point with electric field gradients (23 atoms, 112 k-points): 11 s on 16 vCPUs (AMD EPYC)."]}}